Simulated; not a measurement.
{"formula": "Rb2Zn3(SeO3)4", "space_group": "P2_1/c", "property": "relaxed structure and ground state", "method": {"name": "PBEsol", "program": "dft", "in_general": "The crystal is relaxed with density functional theory in a plane-wave PAW code, using PBEsol, a GGA functional, with spin. DFT starts from a learned potential's guess (PET-MAD or PET-OMat) where that lies near the starting structure, and from the starting structure too where the guess goes far. A few collinear magnetic orders are tried wherever a moment survives, and the relaxation keeps the starting symmetry unless such an order lowers it. All this is at 0 K, for perfectly ordered crystals, without zero-point energy, spin–orbit coupling, a Hubbard U or long-range dispersion forces."}, "values": {"volume_Å3_per_atom": 17.51, "density_g_per_cm3": 3.95, "formation_energy_eV_per_atom": -1.264, "band_gap_eV": 4.11, "least_direct_gap_eV": 4.12, "magnetic_order": "none"}, "structure": {"cell": {"a": 14.154, "b": 7.005, "c": 14.88, "beta": 94.44}, "sites": [["Rb", "4e", 0.0005, 0.1281, 0.3338], ["Rb", "4e", 0.4963, 0.6624, 0.1706], ["Zn", "4e", 0.108, 0.1605, 0.0762], ["Zn", "4e", 0.2578, 0.1022, 0.7729], ["Zn", "4e", 0.3884, 0.1273, 0.08], ["Se", "4e", 0.117, 0.615, 0.4058], ["Se", "4e", 0.2467, 0.5507, 0.7243], ["Se", "4e", 0.2572, -0.0048, 0.5604], ["Se", "4e", 0.3815, 0.6678, 0.4081], ["O", "4e", 0.0119, 0.7233, 0.371], ["O", "4e", 0.0799, 0.0952, 0.9489], ["O", "4e", 0.1457, 0.0732, 0.578], ["O", "4e", 0.1487, 0.5503, 0.3016], ["O", "4e", 0.1784, 0.5596, 0.6239], ["O", "4e", 0.2011, 0.1464, 0.274], ["O", "4e", 0.3093, 0.189, 0.5152], ["O", "4e", 0.3101, 0.5147, 0.1682], ["O", "4e", 0.3556, 0.0299, 0.198], ["O", "4e", 0.3691, 0.0525, 0.8587], ["O", "4e", 0.4056, 0.6162, 0.5195], ["O", "4e", 0.4892, 0.7449, 0.3768]], "relaxed_in": "PBEsol", "starting_structure": "a measured one from the Crystallography Open Database", "before_relaxation": {"space_group": "P2_1/c", "cell": {"a": 14.063, "b": 7.103, "c": 14.608, "beta": 94.31}, "sites": [["Rb", "4e", 0.0001, 0.1315, 0.339], ["Rb", "4e", 0.4964, 0.6597, 0.1673], ["Zn", "4e", 0.1052, 0.1591, 0.0758], ["Zn", "4e", 0.2582, 0.101, 0.7702], ["Zn", "4e", 0.3867, 0.1257, 0.0782], ["Se", "4e", 0.1187, 0.6181, 0.4045], ["Se", "4e", 0.2446, 0.5437, 0.7274], ["Se", "4e", 0.2556, 0.0068, 0.552], ["Se", "4e", 0.383, 0.6713, 0.4061], ["O", "4e", 0.016, 0.7262, 0.3717], ["O", "4e", 0.0794, 0.0836, 0.9475], ["O", "4e", 0.145, 0.0764, 0.5702], ["O", "4e", 0.1504, 0.5539, 0.3008], ["O", "4e", 0.1774, 0.5582, 0.6274], ["O", "4e", 0.2006, 0.15, 0.2735], ["O", "4e", 0.3058, 0.1983, 0.5095], ["O", "4e", 0.308, 0.5044, 0.1594], ["O", "4e", 0.3518, 0.0324, 0.1998], ["O", "4e", 0.3717, 0.0399, 0.8534], ["O", "4e", 0.4045, 0.6162, 0.5178], ["O", "4e", 0.4908, 0.7456, 0.3788]]}}, "measured": ["The calculation began from the structure of COD 1560652 (Lü et al., Journal of Solid State Chemistry, 2016, doi:10.1016/j.jssc.2016.09.031)."], "notes_on_the_results": {"notes": ["Relaxed Rb₂Zn₃(SeO₃)₄: space group P2_1/c, 84 atoms in the primitive cell, 17.51 Å³ per atom, 3.95 g/cm³", "Neighbours: Rb1 and Rb2 have 7 O at 2.77 to 3.44 Å [1 more O at 3.68 to 3.76 Å]. Zn1, Zn2 and Zn3 have 4 O at 1.92 to 1.98 Å [ZnO₄ tetrahedron, angles 91 to 129°]. Se1, Se2, Se3 and Se4 have 3 O at 1.70 to 1.72 Å [SeO₃ trigonal pyramid]. O1 and O12 have 1 Se at 1.71 to 1.72 Å, 1 Zn at 1.97 to 1.98 Å (Se–O–Zn 122 to 124°) and 2 Rb at 2.89 to 3.13 Å. O2, O3, O4, O6, O8, O10 and O11 have 1 Se at 1.70 to 1.72 Å, 1 Zn at 1.94 to 1.98 Å (Se–O–Zn 119 to 128°) and 1 Rb at 2.77 to 3.04 Å. O5 has 1 Se at 1.72 Å, 1 Zn at 1.94 Å (Se–O–Zn 122°) and 1 Rb at 3.44 Å. O7 has 1 Se at 1.71 Å and 1 Zn at 1.92 Å (Se–O–Zn 126°). O9 has 1 Se at 1.71 Å, 1 Zn at 1.97 Å (Se–O–Zn 127°) and 2 Rb at 2.91 and 3.30 Å. The shortest Rb–Zn distance is 3.80 Å, Rb–Se 3.81 Å and Zn–Zn 3.86 Å.", "DFT ends in this structure both from the starting structure and from a learned potential's guess.", "Formation energy: −1.264 eV per atom, from bcc Rb (space group Im-3m), hcp Zn (space group P6_3/mmc), trigonal Se (space group P3_121) and O₂ molecules.", "Magnetism: no moments survive from a start with parallel spins.", "Band gap (PBEsol): 4.11 eV, indirect, from Γ to a point near k = (0.36, 0, −0.11). At their nearest, the two edges' k-points lie 0.17 Å⁻¹ apart. The least direct gap is 4.12 eV, at a point near k = (0.17, 0, −0.06). Here k is in the reciprocal axes of the conventional cell."]}, "run_times": {"this_calculation": ["The learned potential PET-MAD, first guess at the structure, which DFT may not use (84 atoms): 20 s on 4 vCPUs (Intel Xeon).", "PBEsol single point, 3 runs (84 atoms): from 37 s to 2.9 min (both of those: 8 k-points, spin-polarised) on 16 vCPUs, summing to 4.2 min.", "PBEsol relaxation, 2 runs (84 atoms): 48 s (4 k-points, 7 steps) and 51 s (8 k-points, 8 steps) on 16 vCPUs.", "PBEsol single point with band energies, 3 runs (84 atoms, 8 k-points): from 64 s (bands at 37 k-points) to 96 s (bands at 40 k-points) on 16 vCPUs (AMD EPYC), summing to 3.8 min.", "Together these used 2.6 vCPU-hours."]}}